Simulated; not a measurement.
{"about": "The threshold displacement energy is the least kinetic energy that one atom of a crystal has to be given for a defect to be left behind. It decides which ions and electrons damage the crystal in plasma etching, ion implantation and electron microscopy, and it depends strongly on the direction of the kick.", "case": "Al, bonded to 4 N, in AlN (wurtzite structure), kicked in one direction (about 3° off [0 0 0 −1], 69° from pointing at a bonded neighbour)", "series": ["Displacing Al, bonded to 4 N, in AlN (wurtzite structure), as the kick's direction (indexed in hexagonal axes) changes", "Displacing an atom A, bonded to 4 X, in crystals AX of the wurtzite structure, with the kick's direction fixed (about 3° off [0 0 0 −1], 69° from pointing at a bonded neighbour), as the crystal changes"], "method": "Born–Oppenheimer molecular dynamics in r²SCAN, in VASP (plane waves to 400 eV, the PAW files Al_GW, N_GW_new, the Γ point alone, no spin, and Gaussian smearing of 0.1 eV), in a cell of 192 atoms at the lattice constants of r²SCAN. One atom of the relaxed crystal is given the kick, and our own velocity Verlet integrator moves the atoms on VASP's forces. Friction on the half of the atoms that lie farthest from the kick stands in for the rest of the crystal. A trajectory ends once every atom is back on a site of its own element, though not necessarily its first one, or once the damage has stopped changing. What is left is then relaxed, and counts as damage if an atom is still out of place and the cell lies over 0.5 eV above the perfect one. The kick is raised in strides of 20%, or more while no atom gets far, and the first stride that leaves damage is halved. Where an atom first went over 1.8 bonds and came back, at under two thirds of the threshold, the kicks 9.5% on either side are tried too.", "limits": "The nuclei are classical and start at rest, with no thermal or zero-point motion, which would blur the threshold. The electrons stay in their lowest state without spin, so excited states and doping play no part. The cell as a whole is neutral, though a vacancy and an interstitial in it can take opposite charges. Damage counts as lasting if it's still there at the end, however small the barrier to its healing, so much of it may not survive at room temperature. A stronger kick doesn't always leave more damage, and a narrow window of damage can be missed between the kicks that were tried, or below them.", "tests_of_the_method": "The cell's size, the friction and the rules for ending a trajectory were tested without DFT, on 180 thresholds in eight classical models of Si, diamond, SiC, GaN, CdTe, quartz and MgO, against longer runs in cells of about 4,000 atoms with no friction, and with the damage relaxed in both. Of the thresholds for any damage, 60% were the same and 86% within 20%, but 8% differed by over a factor of 1.5, and those for a vacancy and an interstitial did about as well. In the same models a search in steps of 9.5% found a lower window of damage in a tenth of the cases, a median 30% lower. The PAW files' errors at short range are from two free atoms' energy in r²SCAN, in VASP at 400 eV, less that with all electrons, in PySCF. Of 24 relaxed vacancy–interstitial pairs that were drawn at random (in Al2O3, AlN, GaAs, Ge, MgO, Si3N4, SiC, SiGe, SiO2), and run for 0.5 ps at about 250 K, 24 lasted. ", "lab_check": "In tetrahedral semiconductors this method passed its check against measurements. It sets r²SCAN's least threshold for a vacancy and an interstitial, over 10 to 16 directions, against one study's least threshold for each atom, as measured by irradiation with electrons: Si in Si, 10.4 against 12.9 eV (−19%, Loferski and Rappaport, Phys. Rev. 111, 432 (1958)); Ge in Ge, 9.52 against 14.5 eV (−34%, Loferski and Rappaport, Phys. Rev. 111, 432 (1958)); C in diamond, 31.1 against 35 eV (−11%, Phys. Rev. B 14, 3690 (1976)); C in SiC (3C), 18 against 21 eV (−14%, Limoge, C. R. Physique 9, 370 (2008)); As in GaAs, 10.4 against 10 eV (+4%, Barry et al., IEEE Trans. Nucl. Sci. 37, 1726 (1990)); P in InP, 10.4 against 8 eV (+30%, Massarani and Bourgoin, Phys. Rev. B 34, 2470 (1986)); Ga in GaN, 23.7 against 19 eV (+25%, IEEE Trans. Nucl. Sci. (2002)). The median error is 19%, against a pass mark of 25%. Of the 13 pairs whose measured values differ by a factor of 1.5 or more, 11 are in the right order, against a mark of 80%, and the error in their log ratios is 32% of those ratios' size, against a mark of 50%. Our rule for an empty site was changed after InP's first results had been seen. That is 7 of the 14 atoms that were planned, and the rest were left out for their cost and their little use in chips. Indium in InP wasn't among them, as its two measurements disagree (3 to 4 eV, and 6.7), but our 10.4 eV is at least 55% over both, and with 6.7 the pairs' order would just miss its mark. Our damage may be among any element and has to last only a picosecond or less, whereas a measurement is put down to one element, and sees only defects that last far longer.", "crystal_in_r²SCAN": {"name": "AlN (wurtzite structure)", "axes_in_which_directions_are_indexed_Å": {"a": [3.103, 0.0, 0.0], "b": [-1.552, 2.687, 0.0], "c": [0.0, 0.0, 4.976]}, "volume_per_atom_Å³": 10.37, "masses_Da": {"Al": 26.98, "N": 14.01}, "shortest_distance_between_the_supercell's_images_Å": 13.6, "the_struck_atom's_bonds_Å": {"N": [1.89, 1.89, 1.89, 1.9]}, "the_struck_atom's_Bader_charge": 2.4, "mean_Bader_charges": {"Al": 2.4, "N": -2.4}}, "direction": {"name": "about 3° off [0 0 0 −1], 69° from pointing at a bonded neighbour", "unit_vector": [0.042, 0.033, -0.999], "atoms_near_its_line": [{"element": "N", "ahead_Å": 0.49, "aside_Å": 1.82}, {"element": "N", "ahead_Å": 0.62, "aside_Å": 1.78}, {"element": "N", "ahead_Å": 0.65, "aside_Å": 1.77}, {"element": "Al", "ahead_Å": 2.52, "aside_Å": 1.75}, {"element": "Al", "ahead_Å": 2.54, "aside_Å": 1.71}, {"element": "N", "ahead_Å": 3.07, "aside_Å": 0.16}, {"element": "Al", "ahead_Å": 4.97, "aside_Å": 0.26}]}, "threshold_displacement_energy_in_r²SCAN": {"for_any_lasting_damage": {"eV": 102.0, "between_eV": [97.2, 106.0]}, "for_a_vacancy_and_an_interstitial": {"eV": 102.0, "between_eV": [97.2, 106.0]}, "about": "Each is the middle of the two kicks that it lies between. The second needs an empty site: one that is left over when as many sites as possible are each given an atom of their own, within 0.8 of their shortest bond, or 0.65 for an atom of another element that has a nearer site. The second is usually sought up to three times the first, or 153 eV. The first also counts switched bonds and swapped atoms, if they cost over 0.5 eV. Either counts damage among any of the crystal's elements, and not only the struck one."}, "kicks_tried_in_r²SCAN": [{"kick_eV": 11.9, "outcome": "no damage: the crystal healed", "farthest_move_of_the_struck_atom_Å": 1.53, "most_kinetic_energy_of_another_atom_eV": 1.6, "fs": 76, "steps": 32, "drift_in_energy_as_percent_of_the_kick": 1.6}, {"kick_eV": 14.3, "outcome": "no damage: the crystal healed", "farthest_move_of_the_struck_atom_Å": 1.61, "most_kinetic_energy_of_another_atom_eV": 2.4, "fs": 78, "steps": 35, "drift_in_energy_as_percent_of_the_kick": 1.3}, {"kick_eV": 17.2, "outcome": "no damage: the crystal healed", "farthest_move_of_the_struck_atom_Å": 1.69, "most_kinetic_energy_of_another_atom_eV": 3.3, "fs": 77, "steps": 37, "drift_in_energy_as_percent_of_the_kick": 0.8}, {"kick_eV": 20.6, "outcome": "no damage: the crystal healed", "farthest_move_of_the_struck_atom_Å": 1.77, "most_kinetic_energy_of_another_atom_eV": 4.7, "fs": 84, "steps": 42, "drift_in_energy_as_percent_of_the_kick": 1.6}, {"kick_eV": 24.8, "outcome": "no damage: the crystal healed", "farthest_move_of_the_struck_atom_Å": 1.85, "most_kinetic_energy_of_another_atom_eV": 6.5, "fs": 87, "steps": 47, "drift_in_energy_as_percent_of_the_kick": 1.2}, {"kick_eV": 29.7, "outcome": "no damage: the crystal healed", "farthest_move_of_the_struck_atom_Å": 1.93, "most_kinetic_energy_of_another_atom_eV": 8.7, "fs": 85, "steps": 50, "drift_in_energy_as_percent_of_the_kick": 0.5}, {"kick_eV": 35.7, "outcome": "no damage: the crystal healed", "farthest_move_of_the_struck_atom_Å": 2.02, "most_kinetic_energy_of_another_atom_eV": 11.7, "fs": 83, "steps": 59, "drift_in_energy_as_percent_of_the_kick": 0.6}, {"kick_eV": 42.8, "outcome": "no damage: the crystal healed", "farthest_move_of_the_struck_atom_Å": 2.12, "most_kinetic_energy_of_another_atom_eV": 15.8, "fs": 91, "steps": 67, "drift_in_energy_as_percent_of_the_kick": 0.2}, {"kick_eV": 51.4, "outcome": "no damage: the crystal healed", "farthest_move_of_the_struck_atom_Å": 2.23, "most_kinetic_energy_of_another_atom_eV": 20.6, "fs": 100, "steps": 76, "drift_in_energy_as_percent_of_the_kick": 0.0}, {"kick_eV": 61.6, "outcome": "no damage: the crystal healed", "farthest_move_of_the_struck_atom_Å": 2.38, "most_kinetic_energy_of_another_atom_eV": 26.6, "fs": 100, "steps": 82, "drift_in_energy_as_percent_of_the_kick": 0.0}, {"kick_eV": 74.0, "outcome": "no damage: the crystal healed", "farthest_move_of_the_struck_atom_Å": 2.55, "most_kinetic_energy_of_another_atom_eV": 34.3, "fs": 108, "steps": 91, "drift_in_energy_as_percent_of_the_kick": -0.1}, {"kick_eV": 88.7, "outcome": "no damage: the crystal healed", "farthest_move_of_the_struck_atom_Å": 2.87, "most_kinetic_energy_of_another_atom_eV": 43.4, "fs": 128, "steps": 109, "drift_in_energy_as_percent_of_the_kick": -0.2}, {"kick_eV": 97.2, "outcome": "no damage: the crystal healed, after 2 Al atoms had changed places", "farthest_move_of_the_struck_atom_Å": 4.43, "most_kinetic_energy_of_another_atom_eV": 49.0, "fs": 295, "steps": 184, "drift_in_energy_as_percent_of_the_kick": -0.3}, {"kick_eV": 106.0, "outcome": "damage (empty sites: 1 Al; atoms between sites or sharing one: 2 Al)", "farthest_move_of_the_struck_atom_Å": 5.97, "most_kinetic_energy_of_another_atom_eV": 54.5, "stored_energy_eV": 11.96, "fs": 465, "steps": 254, "drift_in_energy_as_percent_of_the_kick": -0.2}], "course_of_the_weakest_damaging_kick_in_r²SCAN": {"kick_eV": 106.0, "columns": ["fs", "the struck atom's distance from its site, Å", "its kinetic energy, eV", "the cell's potential energy, eV"], "rows": [[3.27, 0.9, 102.23, 3.75], [4.93, 1.34, 97.56, 8.21], [7.05, 1.88, 77.28, 27.15], [10.8, 2.45, 8.65, 36.99], [16.19, 2.76, 3.86, 25.74], [23.91, 3.09, 2.65, 53.47], [35.78, 3.57, 2.15, 49.61], [53.38, 4.21, 1.87, 70.34], [80.78, 5.08, 2.65, 65.5], [120.06, 5.94, 1.54, 50.73], [179.75, 5.15, 0.18, 50.48], [269.83, 4.55, 0.29, 36.64], [405.61, 4.78, 0.2, 26.79]], "highest_potential_energy": {"eV": 72.11, "as_percent_of_the_kick": 68, "fs": 66.4, "the_struck_atom's_distance_from_its_site_Å": 4.62}, "most_kinetic_energy_of_another_atom": {"element": "N", "eV": 54.54, "fs": 10.8}, "closest_approaches_Å": {"Al–Al": 1.77, "Al–N": 0.95, "N–N": 1.34}, "error_of_the_PAW_files_for_two_free_atoms_that_close_as_percent_of_the_kick": {"Al–Al": 0.0, "Al–N": 0.7, "N–N": 0.0}}, "what_it_leaves_in_r²SCAN": {"kick_eV": 106.0, "the_struck_atom_ends": "on another site of its own element, 4.8 Å from its start", "empty_sites": [{"element": "Al", "from_the_struck_atom's_site_Å": 0.0}], "atoms_out_of_place": 2, "those_atoms": [{"atom": "another Al (number 112)", "moved_Å": 2.3, "nearest_site": "Al", "from_that_site_Å": 1.74, "from_the_nearest_empty_site_or_its_periodic_image_Å": 6.78, "neighbours_Å": [["N", 1.81], ["N", 2.01], ["N", 2.02], ["N", 2.13], ["N", 2.14], ["Al", 2.39], ["Al", 2.4], ["Al", 2.45]]}, {"atom": "another Al (number 125)", "moved_Å": 0.93, "nearest_site": "Al", "from_that_site_Å": 0.93, "from_the_nearest_empty_site_or_its_periodic_image_Å": 8.0, "neighbours_Å": [["N", 1.78], ["N", 1.87], ["N", 1.87], ["N", 1.99], ["Al", 2.45], ["Al", 2.51], ["Al", 2.59], ["Al", 2.61]]}], "atoms_that_took_a_like_atom's_site": 1, "stored_energy_eV": 11.96, "stored_as_percent_of_the_kick": 11}, "energies_by_method": {"about": "Single points in VASP, without spin, on the r²SCAN structures from the kick of 106.0 eV, each less the perfect cell's energy in the same method. They show how far the methods agree on the energies behind the threshold, and aren't thresholds themselves.", "potential_energy_of_its_highest_frame": {"r²SCAN": {"eV": 72.11}, "PBEsol": {"eV": 66.74, "percent_over_r²SCAN": -7.5}, "RPBE": {"eV": 68.73, "percent_over_r²SCAN": -4.7}, "HSE06": {"eV": 71.38, "percent_over_r²SCAN": -1.0}, "with_other_settings": {"r²SCAN on four k-points": {"eV": 72.1, "percent_over_r²SCAN": 0.0}, "r²SCAN at 900 eV, with the PAW files Al_GW, N_h_GW": {"eV": 72.28, "percent_over_r²SCAN": 0.2}}, "the_methods_agree_on_its_sign": true}, "energy_stored_in_the_relaxed_damage": {"r²SCAN": {"eV": 11.96}, "PBEsol": {"eV": 11.4, "percent_over_r²SCAN": -4.6}, "RPBE": {"eV": 11.7, "percent_over_r²SCAN": -2.2}, "HSE06": {"eV": 11.82, "percent_over_r²SCAN": -1.2}, "with_other_settings": {"r²SCAN on four k-points": {"eV": 11.95, "percent_over_r²SCAN": 0.0}, "r²SCAN at 900 eV, with the PAW files Al_GW, N_h_GW": {"eV": 11.99, "percent_over_r²SCAN": 0.3}}, "the_methods_agree_on_its_sign": true}, "spin": "In r²SCAN, a start from parallel moments on the atoms around the damage finds no lower state with spin."}, "projectiles_from_r²SCAN's_threshold_for_any_damage": {"about": "The least energy with which each could hand a free atom of this element 102.0 eV, in one head-on collision. These aren't a real ion's thresholds: it loses energy on its way in and pushes on several atoms at once, but in a compound can hand on more by way of another element's atom.", "ions_eV": {"H": 735.0, "He": 227.0, "B": 125.0, "F": 105.0, "Ar": 106.0, "As": 131.0, "Xe": 180.0}, "electron_keV": 731.0}, "structures": {"about": "Lengths are in Å, positions are Cartesian, and atoms are counted from 0.", "primitive_cell": {"symbols": ["Al", "Al", "N", "N"], "cell": [[3.1032, 0.0, 0.0], [-1.5516, 2.6875, 0.0], [0.0, 0.0, 4.9755]], "positions": [[0.0, 1.7916, 4.9638], [1.5516, 0.8958, 2.4761], [0.0, 1.7916, 1.8864], [1.5516, 0.8958, 4.3742]]}, "struck_atom_of_the_primitive_cell": 0, "supercell_in_primitive_vectors": [[3, 3, -2], [-3, -3, -2], [1, 5, 0]], "struck_atom_of_the_supercell": {"number": 0, "starts_at": [-3.103, -3.583, -4.987]}, "supercell_after_the_kick_of_106.0_eV": {"symbols": ["Al", "Al", "N", "N", "Al", "Al", "N", "N", "Al", "Al", "N", "N", "Al", "Al", "N", "N", "Al", "Al", "N", "N", "Al", "Al", "N", "N", "Al", "Al", "N", "N", "Al", "Al", "N", "N", "Al", "Al", "N", "N", "Al", "Al", "N", "N", "Al", "Al", "N", "N", "Al", "Al", "N", "N", "Al", "Al", "N", "N", "Al", "Al", "N", "N", "Al", "Al", "N", "N", "Al", "Al", "N", "N", "Al", "Al", "N", "N", "Al", "Al", "N", "N", "Al", "Al", "N", "N", "Al", "Al", "N", "N", "Al", "Al", "N", "N", "Al", "Al", "N", "N", "Al", "Al", "N", "N", "Al", "Al", "N", "N", "Al", "Al", "N", "N", "Al", "Al", "N", "N", "Al", "Al", "N", "N", "Al", "Al", "N", "N", "Al", "Al", "N", "N", "Al", "Al", "N", "N", "Al", "Al", "N", "N", "Al", "Al", "N", "N", "Al", "Al", "N", "N", "Al", "Al", "N", "N", "Al", "Al", "N", "N", "Al", "Al", "N", "N", "Al", "Al", "N", "N", "Al", "Al", "N", "N", "Al", "Al", "N", "N", "Al", "Al", "N", "N", "Al", "Al", "N", "N", "Al", "Al", "N", "N", "Al", "Al", "N", "N", "Al", "Al", "N", "N", "Al", "Al", "N", "N", "Al", "Al", "N", "N", "Al", "Al", "N", "N", "Al", "Al", "N", "N"], "cell": [[4.6548, 8.0624, -9.9511], [-4.6548, -8.0624, -9.9511], [-4.6548, 13.4373, 0.0]], "positions": [[-3.22, -3.62, -9.79], [-1.56, -4.47, -7.36], [-3.11, -3.6, -7.98], [-1.36, -4.58, -5.59], [-4.63, -0.92, -4.97], [-3.11, -1.81, -7.34], [-4.65, -0.91, -8.09], [-3.1, -1.61, -5.57], [-6.2, 1.79, -4.99], [-4.64, 0.87, -7.45], [-6.19, 1.78, -8.07], [-4.67, 0.91, -5.56], [-7.69, 4.51, -5.05], [-6.19, 3.58, -7.49], [-7.74, 4.49, -8.06], [-6.19, 3.57, -5.59], [-1.58, -0.79, -9.8], [0.19, -1.75, -12.63], [-1.55, -1.02, -13.02], [-0.14, -1.83, -10.68], [-1.58, -0.92, -4.97], [-0.01, -1.8, -7.42], [-1.54, -0.89, -8.0], [0.01, -1.79, -5.55], [-1.55, -0.88, 0.01], [-0.01, -1.8, -2.48], [-1.53, -0.88, -3.06], [0.0, -1.79, -0.57], [-3.12, 1.8, -9.95], [-1.56, 0.88, -12.43], [-3.09, 1.76, -13.05], [-1.57, 0.89, -10.54], [-3.11, 1.76, -4.98], [-1.56, 0.9, -7.41], [-3.1, 1.78, -8.05], [-1.52, 0.92, -5.53], [-3.1, 1.8, -0.01], [-1.54, 0.9, -2.5], [-3.1, 1.79, -3.07], [-1.54, 0.91, -0.59], [-4.64, 4.46, -4.99], [-3.11, 3.58, -7.47], [-4.65, 4.49, -8.07], [-3.1, 3.56, -5.57], [-4.66, 4.47, -0.02], [-3.08, 3.58, -2.51], [-4.62, 4.48, -3.09], [-3.1, 3.58, -0.61], [-6.21, 7.2, -4.98], [-4.68, 6.29, -7.47], [-6.22, 7.2, -8.12], [-4.66, 6.23, -5.58], [-0.01, 1.8, -9.95], [1.57, 0.94, -12.45], [-0.02, 1.74, -13.02], [1.53, 0.88, -10.55], [0.0, 1.79, -4.99], [1.53, 0.88, -7.49], [-0.01, 1.78, -8.06], [1.54, 0.88, -5.59], [-0.01, 1.79, 0.0], [1.53, 0.86, -2.51], [0.03, 1.82, -3.08], [1.55, 0.92, -0.62], [0.01, 1.83, 4.97], [1.56, 0.93, 2.47], [0.01, 1.8, 1.88], [1.56, 0.9, 4.36], [-1.57, 4.47, -9.96], [-0.02, 3.57, -12.47], [-1.58, 4.48, -13.02], [-0.08, 3.54, -10.52], [-1.56, 4.47, -5.01], [0.0, 3.59, -7.53], [-1.57, 4.48, -8.06], [0.0, 3.58, -5.6], [-1.57, 4.48, 0.0], [0.01, 3.6, -2.48], [-1.52, 4.49, -3.11], [-0.01, 3.59, -0.6], [-3.11, 7.17, -9.96], [-1.54, 6.26, -12.44], [-3.11, 7.16, -13.04], [-1.56, 6.28, -10.53], [-3.16, 7.18, -5.0], [-1.6, 6.27, -7.51], [-3.13, 7.19, -8.08], [-1.62, 6.26, -5.62], [-3.09, 7.16, -0.02], [-1.58, 6.28, -2.52], [-3.12, 7.17, -3.1], [-1.53, 6.27, -0.63], [-4.62, 9.83, -9.92], [-3.08, 8.94, -12.46], [-4.68, 9.86, -13.06], [-3.11, 8.96, -10.57], [-4.68, 9.84, -4.97], [-3.12, 8.97, -7.45], [-4.67, 9.87, -8.08], [-3.06, 8.97, -5.57], [-4.63, 9.84, 0.0], [-3.1, 8.96, -2.5], [-4.64, 9.86, -3.06], [-3.08, 8.95, -0.6], [1.55, 4.48, -10.34], [3.12, 3.58, -12.46], [1.55, 4.48, -12.49], [3.18, 3.53, -10.5], [1.57, 4.39, -5.13], [3.1, 3.57, -7.56], [1.55, 4.48, -8.05], [3.13, 3.55, -5.6], [2.84, 5.51, -1.61], [3.16, 3.39, -2.68], [1.65, 4.51, -3.08], [3.07, 3.72, -0.74], [-0.01, 7.18, -9.95], [1.55, 6.29, -12.46], [-0.02, 7.18, -13.01], [1.55, 6.36, -10.5], [-0.17, 7.27, -5.14], [1.54, 6.26, -7.55], [-0.02, 7.18, -8.02], [1.52, 6.28, -5.4], [0.01, 7.15, -0.02], [1.41, 6.34, -3.41], [-0.12, 7.23, -3.22], [1.61, 6.22, -0.5], [-1.56, 9.86, -9.96], [0.0, 8.96, -12.44], [-1.56, 9.86, -13.04], [-0.01, 8.98, -10.54], [-1.56, 9.89, -4.99], [-0.01, 9.0, -7.5], [-1.57, 9.86, -8.08], [0.0, 9.03, -5.62], [-1.54, 9.84, -0.01], [-0.01, 8.98, -2.51], [-1.55, 9.87, -3.09], [0.01, 8.94, -0.62], [-3.13, 12.54, -9.99], [-1.5, 11.65, -12.46], [-3.0, 12.59, -13.09], [-1.58, 11.65, -10.57], [-3.12, 12.53, -4.97], [-1.57, 11.65, -7.48], [-3.13, 12.52, -8.1], [-1.57, 11.67, -5.59], [-3.1, 12.55, -0.01], [-1.56, 11.64, -2.49], [-3.11, 12.53, -3.08], [-1.55, 11.65, -0.6], [3.19, 7.18, -5.09], [4.68, 6.27, -7.5], [3.11, 7.17, -8.01], [4.7, 6.25, -5.57], [1.57, 9.87, -5.0], [3.12, 8.99, -7.46], [1.56, 9.86, -8.07], [3.1, 8.93, -5.56], [-0.01, 12.53, -4.99], [1.57, 11.66, -7.46], [-0.01, 12.52, -8.08], [1.52, 11.65, -5.57], [-0.01, 12.55, -0.01], [1.55, 11.63, -2.5], [0.0, 12.51, -3.09], [1.52, 11.65, -0.6], [-1.54, 15.21, -9.96], [0.0, 14.33, -12.45], [-1.54, 15.22, -13.02], [0.01, 14.31, -10.55], [-1.54, 15.16, -5.07], [0.02, 14.31, -7.49], [-1.55, 15.19, -8.06], [0.02, 14.32, -5.6], [-1.57, 15.25, -0.03], [0.03, 14.28, -2.52], [-1.54, 15.12, -3.16], [-0.02, 14.36, -0.63], [3.12, 12.53, -4.98], [4.65, 11.64, -7.35], [3.1, 12.55, -8.08], [4.48, 11.55, -5.57], [1.57, 15.21, -5.0], [3.12, 14.32, -7.46], [1.56, 15.22, -8.07], [3.1, 14.34, -5.57], [0.03, 17.89, -5.05], [1.58, 17.0, -7.48], [0.03, 17.91, -8.05], [1.56, 17.01, -5.58]]}}, "run_times": ["r²SCAN relaxation of the crystal's own cell in VASP (4 atoms): 152 s on 16 vCPUs (AMD EPYC).", "r²SCAN relaxation in VASP (192 atoms): 299 s on 32 vCPUs (Intel Xeon).", "a leg of a r²SCAN trajectory in VASP, 25 runs (192 atoms): 576 to 3,758 s each on 32 vCPUs (AMD EPYC, Intel Xeon).", "r²SCAN relaxation after a trajectory, in VASP (192 atoms): 1,061 s on 32 vCPUs (AMD EPYC).", "single points in VASP (r²SCAN, PBEsol, RPBE), 3 runs (192 atoms): 198 to 355 s each on 32 vCPUs (AMD EPYC, Intel Xeon).", "single point in VASP (r²SCAN), 7 runs (192 atoms): 247 to 546 s each on 32 vCPUs (AMD EPYC, Intel Xeon).", "single points in VASP (r²SCAN, HSE06), 3 runs (192 atoms): 705 to 977 s each on 32 vCPUs (AMD EPYC, Intel Xeon).", "r²SCAN single point in VASP, with Bader's charges by critic2 (192 atoms): 220 s on 32 vCPUs (AMD EPYC)."]}